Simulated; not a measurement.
{"material": "amorphous Nd₀.₉La₀.₁O₁.₅ on 4H-SiC", "family": "amorphous insulators on GaN and silicon carbide", "design": {"channel": "4H-SiC", "host": "Nd", "guest": "La", "share": 0.1, "nitrogen": 0}, "what": "one periodic stack of amorphous Nd₀.₉La₀.₁O₁.₅ and 4H-SiC(0001), with two interfaces", "formula": "La3Nd31C120H24O63Si120", "method": "Quenched from the melt with the learned potential PET-MAD, and partly relaxed in r²SCAN (our DFT code) with the channel's inner planes held. The barriers use this stack's line-up, HSE06 edges for the channel, and dielectric-dependent PBE0 edges for the vibrating glass. The channel is two mirrored halves, whose backs are capped with hydrogen and face each other across a gap.", "check_against_measurements": {"summary": "Barriers for holes were compared with 18 photoemission values from three groups, mostly of simple oxides on GaN. A change of insulator within one group's values was 0.63 eV off, against 1.03 eV for predicting no change, but among the metal oxides alone it was hardly better than predicting no change. Barriers for electrons failed the same check (1.6 eV off, no better than no change), and oxynitrides, the interface's own dipole and the other properties are unchecked.", "properties": {"barrier for holes": {"bar": "missed, with an error in a change of 0.63 eV, where 0.5 was allowed and predicting no change gives 1.03", "least_change_taken_as_resolved": "0.65 eV"}}, "failed": {"barrier for electrons": "an error in a change of 1.63 eV, against a bar of 0.50 and 1.60 for predicting no change"}}, "known_limit": "Against 12 measured cases on GaN and SiC, ten of this method's conduction edges were within about 0.8 eV, as often high as low. MgO's was about 3 eV too low, and that of an oxide of Al and Ti 1.5 eV too high. So a change in the barrier for electrons between insulators was no better than predicting none. Where our DFT code holds a lanthanide's 4f shell in the core, it uses pslibrary's PAW files with an added f projector. That projector was set by agreement with VASP, so a repeat in VASP isn't wholly independent.", "caveats": ["The learned potential treated Nd as La. DFT has Nd with its 4f shell in the core, so the edges leave out any 4f levels.", "By our own rule, a cell is partly crystallised if its cations' strongest Bragg peak is over half a perfect crystal's. Glassy ones have 0.15 to 0.4 of it, and some lie between.", "The hybrid's gaps of these glasses can miss those of real films by about 2 eV either way. Silica's is 9.9 eV against a measured 8.9 (Afanas'ev and Stesmans, 2000), and MgO's barriers on GaN are 2.3 eV for holes and 0.1 for electrons, against a measured 1.2 and 2.8 (Supardan and colleagues, 2019)."], "caution": "Some of these results are doubtful; see the notes after them.", "quench_ps": 13.8, "partly_crystallised": false, "strongest_bragg_peak_of_the_cations": 0.405, "barriers_ev": {"electrons": -0.737, "holes": 2.543}, "r2scan_gap_at_one_k_point_ev": 0.495, "largest_force_left_ev_angstrom": 0.466, "structure_from_learned_potential": {"lattice_angstrom": [[9.228, 5.328, 0.0], [-9.228, 5.328, 0.0], [0.0, 0.0, 46.443]], "sites_fractional": [["Si", 0.9918, 0.495, 0.5898], ["Si", 0.1643, 0.8321, 0.5925], ["Si", 0.0031, 0.0049, 0.5905], ["Si", 0.1631, 0.3354, 0.5893], ["Si", 0.3316, 0.6663, 0.591], ["Si", 0.3339, 0.1692, 0.5901], ["Si", 0.4991, 0.5003, 0.5917], ["Si", 0.6676, 0.8324, 0.5904], ["Si", 0.5032, 0.9971, 0.5911], ["Si", 0.6657, 0.3315, 0.5904], ["Si", 0.8331, 0.6697, 0.5906], ["Si", 0.8336, 0.166, 0.585], ["C", 0.1629, 0.6647, 0.5776], ["C", 0.3342, 0.999, 0.578], ["C", 0.1677, 0.1696, 0.5761], ["C", 0.3333, 0.5007, 0.5769], ["C", 0.4999, 0.8317, 0.5766], ["C", 0.5007, 0.3346, 0.5768], ["C", 0.6652, 0.6657, 0.5767], ["C", 0.8338, 0.9987, 0.5759], ["C", 0.6651, 0.1654, 0.576], ["C", 0.8295, 0.5004, 0.5764], ["C", 0.0011, 0.8357, 0.5771], ["C", 0.998, 0.3338, 0.5747], ["Si", 0.166, 0.6667, 0.5366], ["Si", 0.3332, 0.9993, 0.5368], ["Si", 0.167, 0.1671, 0.5359], ["Si", 0.3339, 0.5004, 0.5363], ["Si", 0.4996, 0.8327, 0.5362], ["Si", 0.5002, 0.3341, 0.5362], ["Si", 0.666, 0.666, 0.5363], ["Si", 0.8334, 0.9995, 0.5354], ["Si", 0.6661, 0.1663, 0.5354], ["Si", 0.8325, 0.5004, 0.536], ["Si", 0.0005, 0.8337, 0.5365], ["Si", 0.9999, 0.3336, 0.5349], ["C", 0.1667, 0.5, 0.5224], ["C", 0.3333, 0.8333, 0.5224], ["C", 0.1667, 1.0, 0.5224], ["C", 0.3333, 0.3333, 0.5224], ["C", 0.5, 0.6667, 0.5224], ["C", 0.5, 0.1667, 0.5224], ["C", 0.6667, 0.5, 0.5224], ["C", 0.8333, 0.8333, 0.5224], ["C", 0.6667, 1.0, 0.5224], ["C", 0.8333, 0.3333, 0.5224], ["C", 0.0, 0.6667, 0.5224], ["C", 0.0, 0.1667, 0.5224], ["Si", 0.1667, 0.5, 0.4816], ["Si", 0.3333, 0.8333, 0.4816], ["Si", 0.1667, 1.0, 0.4816], ["Si", 0.3333, 0.3333, 0.4816], ["Si", 0.5, 0.6667, 0.4816], ["Si", 0.5, 0.1667, 0.4816], ["Si", 0.6667, 0.5, 0.4816], ["Si", 0.8333, 0.8333, 0.4816], ["Si", 0.6667, 1.0, 0.4816], ["Si", 0.8333, 0.3333, 0.4816], ["Si", 0.0, 0.6667, 0.4816], ["Si", 0.0, 0.1667, 0.4816], ["C", 0.1667, 0.6667, 0.4681], ["C", 0.3333, 0.0, 0.4681], ["C", 0.1667, 0.1667, 0.4681], ["C", 0.3333, 0.5, 0.4681], ["C", 0.5, 0.8333, 0.4681], ["C", 0.5, 0.3333, 0.4681], ["C", 0.6667, 0.6667, 0.4681], ["C", 0.8333, 0.0, 0.4681], ["C", 0.6667, 0.1667, 0.4681], ["C", 0.8333, 0.5, 0.4681], ["C", 0.0, 0.8333, 0.4681], ["C", 0.0, 0.3333, 0.4681], ["Si", 0.1667, 0.6667, 0.4274], ["Si", 0.3333, 0.0, 0.4274], ["Si", 0.1667, 0.1667, 0.4274], ["Si", 0.3333, 0.5, 0.4274], ["Si", 0.5, 0.8333, 0.4274], ["Si", 0.5, 0.3333, 0.4274], ["Si", 0.6667, 0.6667, 0.4274], ["Si", 0.8333, 0.0, 0.4274], ["Si", 0.6667, 0.1667, 0.4274], ["Si", 0.8333, 0.5, 0.4274], ["Si", 0.0, 0.8333, 0.4274], ["Si", 0.0, 0.3333, 0.4274], ["C", 1.0, 0.5, 0.414], ["C", 0.1667, 0.8333, 0.414], ["C", 0.0, 0.0, 0.414], ["C", 0.1667, 0.3333, 0.414], ["C", 0.3333, 0.6667, 0.414], ["C", 0.3333, 0.1667, 0.414], ["C", 0.5, 0.5, 0.414], ["C", 0.6667, 0.8333, 0.414], ["C", 0.5, 1.0, 0.414], ["C", 0.6667, 0.3333, 0.414], ["C", 0.8333, 0.6667, 0.414], ["C", 0.8333, 0.1667, 0.414], ["Si", 1.0, 0.5, 0.3732], ["Si", 0.1667, 0.8333, 0.3732], ["Si", 0.0, 0.0, 0.3732], ["Si", 0.1667, 0.3333, 0.3732], ["Si", 0.3333, 0.6667, 0.3732], ["Si", 0.3333, 0.1667, 0.3732], ["Si", 0.5, 0.5, 0.3732], ["Si", 0.6667, 0.8333, 0.3732], ["Si", 0.5, 1.0, 0.3732], ["Si", 0.6667, 0.3333, 0.3732], ["Si", 0.8333, 0.6667, 0.3732], ["Si", 0.8333, 0.1667, 0.3732], ["C", 0.1667, 0.6667, 0.3596], ["C", 0.3333, 0.0, 0.3596], ["C", 0.1667, 0.1667, 0.3596], ["C", 0.3333, 0.5, 0.3596], ["C", 0.5, 0.8333, 0.3596], ["C", 0.5, 0.3333, 0.3596], ["C", 0.6667, 0.6667, 0.3596], ["C", 0.8333, 0.0, 0.3596], ["C", 0.6667, 0.1667, 0.3596], ["C", 0.8333, 0.5, 0.3596], ["C", 0.0, 0.8333, 0.3596], ["C", 0.0, 0.3333, 0.3596], ["H", 0.1667, 0.6667, 0.3366], ["H", 0.3333, 0.0, 0.3366], ["H", 0.1667, 0.1667, 0.3366], ["H", 0.3333, 0.5, 0.3366], ["H", 0.5, 0.8333, 0.3366], ["H", 0.5, 0.3333, 0.3366], ["H", 0.6667, 0.6667, 0.3366], ["H", 0.8333, 0.0, 0.3366], ["H", 0.6667, 0.1667, 0.3366], ["H", 0.8333, 0.5, 0.3366], ["H", 0.0, 0.8333, 0.3366], ["H", 0.0, 0.3333, 0.3366], ["Si", 0.9961, 0.4971, 0.9998], ["Si", 0.1658, 0.8331, 0.9973], ["Si", 0.0022, 0.0026, 0.9997], ["Si", 0.1702, 0.338, 0.9984], ["Si", 0.3404, 0.6706, 0.9986], ["Si", 0.3349, 0.1724, 0.0001], ["Si", 0.5044, 0.5056, 0.0016], ["Si", 0.675, 0.8351, 0.9994], ["Si", 0.503, 0.0012, 0.9981], ["Si", 0.6619, 0.3319, 0.0012], ["Si", 0.8286, 0.659, 0.0013], ["Si", 0.8346, 0.1697, 0.9995], ["C", 0.1682, 0.6675, 0.0115], ["C", 0.3337, 0.0005, 0.0116], ["C", 0.1674, 0.1699, 0.0131], ["C", 0.3344, 0.5028, 0.0132], ["C", 0.5054, 0.8362, 0.0124], ["C", 0.4991, 0.3358, 0.0147], ["C", 0.6696, 0.6697, 0.0148], ["C", 0.8366, 0.0035, 0.0132], ["C", 0.6662, 0.166, 0.0133], ["C", 0.832, 0.4962, 0.0146], ["C", 0.9999, 0.8323, 0.0123], ["C", 0.0025, 0.3345, 0.013], ["Si", 0.1671, 0.6671, 0.0533], ["Si", 0.3333, 0.9997, 0.0533], ["Si", 0.1666, 0.1676, 0.0539], ["Si", 0.3329, 0.5004, 0.054], ["Si", 0.5011, 0.8339, 0.0536], ["Si", 0.4996, 0.3336, 0.0547], ["Si", 0.6672, 0.6675, 0.0548], ["Si", 0.8338, 0.0006, 0.054], ["Si", 0.6664, 0.166, 0.054], ["Si", 0.8332, 0.4991, 0.0547], ["Si", 0.0004, 0.8333, 0.0537], ["Si", 0.0006, 0.3335, 0.0539], ["C", 0.1667, 0.5, 0.0677], ["C", 0.3333, 0.8333, 0.0677], ["C", 0.1667, 1.0, 0.0677], ["C", 0.3333, 0.3333, 0.0677], ["C", 0.5, 0.6667, 0.0677], ["C", 0.5, 0.1667, 0.0677], ["C", 0.6667, 0.5, 0.0677], ["C", 0.8333, 0.8333, 0.0677], ["C", 0.6667, 1.0, 0.0677], ["C", 0.8333, 0.3333, 0.0677], ["C", 0.0, 0.6667, 0.0677], ["C", 0.0, 0.1667, 0.0677], ["Si", 0.1667, 0.5, 0.1084], ["Si", 0.3333, 0.8333, 0.1084], ["Si", 0.1667, 1.0, 0.1084], ["Si", 0.3333, 0.3333, 0.1084], ["Si", 0.5, 0.6667, 0.1084], ["Si", 0.5, 0.1667, 0.1084], ["Si", 0.6667, 0.5, 0.1084], ["Si", 0.8333, 0.8333, 0.1084], ["Si", 0.6667, 1.0, 0.1084], ["Si", 0.8333, 0.3333, 0.1084], ["Si", 0.0, 0.6667, 0.1084], ["Si", 0.0, 0.1667, 0.1084], ["C", 0.1667, 0.6667, 0.122], ["C", 0.3333, 0.0, 0.122], ["C", 0.1667, 0.1667, 0.122], ["C", 0.3333, 0.5, 0.122], ["C", 0.5, 0.8333, 0.122], ["C", 0.5, 0.3333, 0.122], ["C", 0.6667, 0.6667, 0.122], ["C", 0.8333, 0.0, 0.122], ["C", 0.6667, 0.1667, 0.122], ["C", 0.8333, 0.5, 0.122], ["C", 0.0, 0.8333, 0.122], ["C", 0.0, 0.3333, 0.122], ["Si", 0.1667, 0.6667, 0.1627], ["Si", 0.3333, 0.0, 0.1627], ["Si", 0.1667, 0.1667, 0.1627], ["Si", 0.3333, 0.5, 0.1627], ["Si", 0.5, 0.8333, 0.1627], ["Si", 0.5, 0.3333, 0.1627], ["Si", 0.6667, 0.6667, 0.1627], ["Si", 0.8333, 0.0, 0.1627], ["Si", 0.6667, 0.1667, 0.1627], ["Si", 0.8333, 0.5, 0.1627], ["Si", 0.0, 0.8333, 0.1627], ["Si", 0.0, 0.3333, 0.1627], ["C", 1.0, 0.5, 0.1761], ["C", 0.1667, 0.8333, 0.1761], ["C", 0.0, 0.0, 0.1761], ["C", 0.1667, 0.3333, 0.1761], ["C", 0.3333, 0.6667, 0.1761], ["C", 0.3333, 0.1667, 0.1761], ["C", 0.5, 0.5, 0.1761], ["C", 0.6667, 0.8333, 0.1761], ["C", 0.5, 1.0, 0.1761], ["C", 0.6667, 0.3333, 0.1761], ["C", 0.8333, 0.6667, 0.1761], ["C", 0.8333, 0.1667, 0.1761], ["Si", 1.0, 0.5, 0.2169], ["Si", 0.1667, 0.8333, 0.2169], ["Si", 0.0, 0.0, 0.2169], ["Si", 0.1667, 0.3333, 0.2169], ["Si", 0.3333, 0.6667, 0.2169], ["Si", 0.3333, 0.1667, 0.2169], ["Si", 0.5, 0.5, 0.2169], ["Si", 0.6667, 0.8333, 0.2169], ["Si", 0.5, 1.0, 0.2169], ["Si", 0.6667, 0.3333, 0.2169], ["Si", 0.8333, 0.6667, 0.2169], ["Si", 0.8333, 0.1667, 0.2169], ["C", 0.1667, 0.6667, 0.2304], ["C", 0.3333, 0.0, 0.2304], ["C", 0.1667, 0.1667, 0.2304], ["C", 0.3333, 0.5, 0.2304], ["C", 0.5, 0.8333, 0.2304], ["C", 0.5, 0.3333, 0.2304], ["C", 0.6667, 0.6667, 0.2304], ["C", 0.8333, 0.0, 0.2304], ["C", 0.6667, 0.1667, 0.2304], ["C", 0.8333, 0.5, 0.2304], ["C", 0.0, 0.8333, 0.2304], ["C", 0.0, 0.3333, 0.2304], ["H", 0.1667, 0.6667, 0.2535], ["H", 0.3333, 0.0, 0.2535], ["H", 0.1667, 0.1667, 0.2535], ["H", 0.3333, 0.5, 0.2535], ["H", 0.5, 0.8333, 0.2535], ["H", 0.5, 0.3333, 0.2535], ["H", 0.6667, 0.6667, 0.2535], ["H", 0.8333, 0.0, 0.2535], ["H", 0.6667, 0.1667, 0.2535], ["H", 0.8333, 0.5, 0.2535], ["H", 0.0, 0.8333, 0.2535], ["H", 0.0, 0.3333, 0.2535], ["Nd", 0.3605, 0.0213, 0.6576], ["O", 0.9513, 0.874, 0.7218], ["O", 0.33, 0.8334, 0.9056], ["O", 0.3418, 0.8229, 0.7965], ["Nd", 0.9294, 0.7937, 0.9359], ["Nd", 0.1578, 0.0899, 0.7324], ["O", 0.1455, 0.3415, 0.6236], ["O", 0.8536, 0.9295, 0.8267], ["Nd", 0.997, 0.1684, 0.9311], ["Nd", 0.7885, 0.186, 0.6535], ["O", 0.6436, 0.323, 0.9666], ["Nd", 0.4506, 0.539, 0.721], ["Nd", 0.2697, 0.3094, 0.658], ["O", 0.4674, 0.4514, 0.8467], ["O", 0.6788, 0.8387, 0.625], ["O", 0.5037, 0.9986, 0.9622], ["O", 0.926, 0.6252, 0.6832], ["O", 0.7853, 0.9871, 0.6789], ["Nd", 0.3245, 0.0268, 0.7961], ["O", 0.523, 0.9998, 0.6261], ["Nd", 0.5448, 0.2868, 0.8576], ["Nd", 0.534, 0.234, 0.7239], ["O", 0.8114, 0.6337, 0.9667], ["O", 0.9413, 0.6005, 0.9076], ["Nd", 0.3488, 0.0411, 0.9309], ["Nd", 0.9487, 0.5545, 0.8614], ["O", 0.7498, 0.1019, 0.9078], ["Nd", 0.7753, 0.3282, 0.9319], ["O", 0.666, 0.3173, 0.6252], ["O", 0.971, 0.1441, 0.7445], ["O", 0.3244, 0.5326, 0.6812], ["O", 0.8329, 0.6757, 0.6256], ["Nd", 0.558, 0.8515, 0.93], ["O", 0.1766, 0.3451, 0.9625], ["O", 0.772, 0.2968, 0.8459], ["La", 0.0224, 0.1717, 0.7996], ["O", 0.2366, 0.3994, 0.8074], ["Nd", 0.1229, 0.588, 0.6599], ["Nd", 0.0783, 0.9908, 0.8653], ["Nd", 0.684, 0.4912, 0.6578], ["O", 0.1811, 0.0719, 0.6824], ["O", 0.8506, 0.8686, 0.8918], ["Nd", 0.5171, 0.7653, 0.6615], ["O", 0.1065, 0.0137, 0.7849], ["O", 0.3734, 0.3227, 0.7498], ["O", 0.0771, 0.3913, 0.9025], ["Nd", 0.9409, 0.8696, 0.6628], ["O", 0.5247, 0.2656, 0.8006], ["O", 0.4837, 0.3657, 0.6909], ["O", 0.3349, 0.1771, 0.6249], ["O", 0.0516, 0.1882, 0.8516], ["Nd", 0.2388, 0.4193, 0.8635], ["Nd", 0.1707, 0.5785, 0.7942], ["O", 0.0047, 0.0046, 0.9643], ["O", 0.6754, 0.6259, 0.7655], ["Nd", 0.7914, 0.09, 0.8614], ["O", 0.5376, 0.277, 0.907], ["O", 0.2186, 0.5491, 0.7445], ["O", 0.3549, 0.6799, 0.9631], ["O", 0.0053, 0.0186, 0.6251], ["O", 0.3411, 0.0205, 0.7438], ["Nd", 0.3454, 0.8351, 0.856], ["Nd", 0.8456, 0.6301, 0.7288], ["O", 0.4984, 0.4971, 0.6271], ["O", 0.9546, 0.3395, 0.7862], ["O", 0.9814, 0.4869, 0.9644], ["La", 0.9028, 0.7732, 0.8011], ["O", 0.1789, 0.5875, 0.8469], ["O", 0.3463, 0.0579, 0.8491], ["O", 0.973, 0.3478, 0.683], ["Nd", 0.1625, 0.6031, 0.9319], ["Nd", 0.4034, 0.3904, 0.9318], ["O", 0.5751, 0.8673, 0.8595], ["O", 0.4601, 0.6002, 0.8994], ["O", 0.7643, 0.3703, 0.7418], ["O", 0.6776, 0.6786, 0.694], ["O", 0.3371, 0.1861, 0.965], ["Nd", 0.762, 0.9236, 0.7243], ["O", 0.3117, 0.81, 0.6827], ["O", 0.5969, 0.1536, 0.6838], ["O", 0.6933, 0.8367, 0.9641], ["Nd", 0.777, 0.392, 0.7941], ["O", 0.1876, 0.119, 0.9068], ["O", 0.7644, 0.5628, 0.8314], ["Nd", 0.9823, 0.3584, 0.7316], ["O", 0.8372, 0.1787, 0.9642], ["O", 0.5139, 0.5191, 0.9669], ["La", 0.3153, 0.7956, 0.7312], ["O", 0.9804, 0.6274, 0.7735], ["O", 0.516, 0.7942, 0.7222], ["Nd", 0.4694, 0.4504, 0.7939], ["O", 0.967, 0.4675, 0.624], ["O", 0.1594, 0.8307, 0.961], ["O", 0.3321, 0.6706, 0.6258], ["O", 0.0676, 0.7898, 0.84], ["Nd", 0.6465, 0.6973, 0.8648], ["O", 0.1629, 0.8313, 0.6278]]}, "structure_after_r2scan": {"lattice_angstrom": [[9.228, 5.328, 0.0], [-9.228, 5.328, 0.0], [0.0, 0.0, 46.443]], "sites_fractional": [["Si", 0.9926, 0.4965, 0.5902], ["Si", 0.1636, 0.83, 0.5924], ["Si", 0.0053, 0.0048, 0.5905], ["Si", 0.1647, 0.3339, 0.5907], ["Si", 0.3298, 0.6641, 0.5914], ["Si", 0.3346, 0.1681, 0.5906], ["Si", 0.5, 0.4992, 0.5921], ["Si", 0.6665, 0.8301, 0.5914], ["Si", 0.5013, 0.9944, 0.5922], ["Si", 0.6665, 0.332, 0.5908], ["Si", 0.8329, 0.6698, 0.5902], ["Si", 0.8347, 0.1654, 0.5811], ["C", 0.1632, 0.6638, 0.5776], ["C", 0.3344, 0.9982, 0.5786], ["C", 0.1689, 0.1694, 0.5765], ["C", 0.3334, 0.4995, 0.5776], ["C", 0.4996, 0.8305, 0.5776], ["C", 0.5013, 0.3336, 0.5772], ["C", 0.6649, 0.6654, 0.577], ["C", 0.8335, 0.9974, 0.5765], ["C", 0.6653, 0.164, 0.5771], ["C", 0.8299, 0.5002, 0.5767], ["C", 0.0012, 0.8352, 0.5772], ["C", 0.9997, 0.3339, 0.5756], ["Si", 0.1659, 0.6666, 0.5366], ["Si", 0.3331, 0.9988, 0.537], ["Si", 0.1679, 0.1673, 0.5361], ["Si", 0.3341, 0.4999, 0.5366], ["Si", 0.4991, 0.832, 0.5366], ["Si", 0.5004, 0.3343, 0.5364], ["Si", 0.6653, 0.6656, 0.5364], ["Si", 0.8332, 0.9986, 0.535], ["Si", 0.6655, 0.1661, 0.5351], ["Si", 0.8324, 0.5008, 0.5361], ["Si", 0.0009, 0.8337, 0.5364], ["Si", 0.0009, 0.3342, 0.5347], ["C", 0.1667, 0.5, 0.5224], ["C", 0.3333, 0.8333, 0.5224], ["C", 0.1667, 1.0, 0.5224], ["C", 0.3333, 0.3333, 0.5224], ["C", 0.5, 0.6667, 0.5224], ["C", 0.5, 0.1667, 0.5224], ["C", 0.6667, 0.5, 0.5224], ["C", 0.8333, 0.8333, 0.5224], ["C", 0.6667, 1.0, 0.5224], ["C", 0.8333, 0.3333, 0.5224], ["C", 0.0, 0.6667, 0.5224], ["C", 0.0, 0.1667, 0.5224], ["Si", 0.1667, 0.5, 0.4816], ["Si", 0.3333, 0.8333, 0.4816], ["Si", 0.1667, 1.0, 0.4816], ["Si", 0.3333, 0.3333, 0.4816], ["Si", 0.5, 0.6667, 0.4816], ["Si", 0.5, 0.1667, 0.4816], ["Si", 0.6667, 0.5, 0.4816], ["Si", 0.8333, 0.8333, 0.4816], ["Si", 0.6667, 1.0, 0.4816], ["Si", 0.8333, 0.3333, 0.4816], ["Si", 0.0, 0.6667, 0.4816], ["Si", 0.0, 0.1667, 0.4816], ["C", 0.1667, 0.6667, 0.4681], ["C", 0.3333, 0.0, 0.4681], ["C", 0.1667, 0.1667, 0.4681], ["C", 0.3333, 0.5, 0.4681], ["C", 0.5, 0.8333, 0.4681], ["C", 0.5, 0.3333, 0.4681], ["C", 0.6667, 0.6667, 0.4681], ["C", 0.8333, 0.0, 0.4681], ["C", 0.6667, 0.1667, 0.4681], ["C", 0.8333, 0.5, 0.4681], ["C", 0.0, 0.8333, 0.4681], ["C", 0.0, 0.3333, 0.4681], ["Si", 0.1667, 0.6667, 0.4274], ["Si", 0.3333, 0.0, 0.4274], ["Si", 0.1667, 0.1667, 0.4274], ["Si", 0.3333, 0.5, 0.4274], ["Si", 0.5, 0.8333, 0.4274], ["Si", 0.5, 0.3333, 0.4274], ["Si", 0.6667, 0.6667, 0.4274], ["Si", 0.8333, 0.0, 0.4274], ["Si", 0.6667, 0.1667, 0.4274], ["Si", 0.8333, 0.5, 0.4274], ["Si", 0.0, 0.8333, 0.4274], ["Si", 0.0, 0.3333, 0.4274], ["C", 1.0, 0.5, 0.414], ["C", 0.1667, 0.8333, 0.414], ["C", 0.0, 0.0, 0.414], ["C", 0.1667, 0.3333, 0.414], ["C", 0.3333, 0.6667, 0.414], ["C", 0.3333, 0.1667, 0.414], ["C", 0.5, 0.5, 0.414], ["C", 0.6667, 0.8333, 0.414], ["C", 0.5, 1.0, 0.414], ["C", 0.6667, 0.3333, 0.414], ["C", 0.8333, 0.6667, 0.414], ["C", 0.8333, 0.1667, 0.414], ["Si", 1.0, 0.5, 0.3732], ["Si", 0.1667, 0.8333, 0.3732], ["Si", 0.0, 0.0, 0.3732], ["Si", 0.1667, 0.3333, 0.3732], ["Si", 0.3333, 0.6667, 0.3732], ["Si", 0.3333, 0.1667, 0.3732], ["Si", 0.5, 0.5, 0.3732], ["Si", 0.6667, 0.8333, 0.3732], ["Si", 0.5, 1.0, 0.3732], ["Si", 0.6667, 0.3333, 0.3732], ["Si", 0.8333, 0.6667, 0.3732], ["Si", 0.8333, 0.1667, 0.3732], ["C", 0.1667, 0.6667, 0.3596], ["C", 0.3333, 0.0, 0.3596], ["C", 0.1667, 0.1667, 0.3596], ["C", 0.3333, 0.5, 0.3596], ["C", 0.5, 0.8333, 0.3596], ["C", 0.5, 0.3333, 0.3596], ["C", 0.6667, 0.6667, 0.3596], ["C", 0.8333, 0.0, 0.3596], ["C", 0.6667, 0.1667, 0.3596], ["C", 0.8333, 0.5, 0.3596], ["C", 0.0, 0.8333, 0.3596], ["C", 0.0, 0.3333, 0.3596], ["H", 0.1667, 0.6667, 0.3366], ["H", 0.3333, 0.0, 0.3366], ["H", 0.1667, 0.1667, 0.3366], ["H", 0.3333, 0.5, 0.3366], ["H", 0.5, 0.8333, 0.3366], ["H", 0.5, 0.3333, 0.3366], ["H", 0.6667, 0.6667, 0.3366], ["H", 0.8333, 0.0, 0.3366], ["H", 0.6667, 0.1667, 0.3366], ["H", 0.8333, 0.5, 0.3366], ["H", 0.0, 0.8333, 0.3366], ["H", 0.0, 0.3333, 0.3366], ["Si", 0.9958, 0.4969, 0.9998], ["Si", 0.1637, 0.8331, 0.9973], ["Si", 0.9985, 0.9997, 1.0], ["Si", 0.1682, 0.3356, 1.0], ["Si", 0.3373, 0.6688, 0.9989], ["Si", 0.3322, 0.1733, 0.9996], ["Si", 0.5036, 0.5056, 0.0013], ["Si", 0.6721, 0.8353, 0.9994], ["Si", 0.5002, 0.0012, 0.9978], ["Si", 0.66, 0.3314, 0.0009], ["Si", 0.8288, 0.6609, 0.0006], ["Si", 0.8333, 0.1696, 0.9997], ["C", 0.1668, 0.6675, 0.0113], ["C", 0.3321, 0.0015, 0.0111], ["C", 0.1648, 0.1672, 0.0134], ["C", 0.3337, 0.5025, 0.0134], ["C", 0.5022, 0.8356, 0.0122], ["C", 0.4976, 0.3356, 0.0144], ["C", 0.6688, 0.6699, 0.0145], ["C", 0.8344, 0.003, 0.0133], ["C", 0.6647, 0.1655, 0.0131], ["C", 0.831, 0.4966, 0.014], ["C", 0.999, 0.8319, 0.0126], ["C", 0.0008, 0.3344, 0.0135], ["Si", 0.1667, 0.6669, 0.0533], ["Si", 0.3329, 0.0, 0.0531], ["Si", 0.1662, 0.1667, 0.054], ["Si", 0.3331, 0.5005, 0.0541], ["Si", 0.5005, 0.8338, 0.0535], ["Si", 0.4993, 0.3336, 0.0544], ["Si", 0.6671, 0.6674, 0.0545], ["Si", 0.8334, 0.0006, 0.0539], ["Si", 0.666, 0.1657, 0.0538], ["Si", 0.8328, 0.4991, 0.0543], ["Si", 0.0001, 0.8331, 0.0537], ["Si", 0.0001, 0.3333, 0.0541], ["C", 0.1667, 0.5, 0.0677], ["C", 0.3333, 0.8333, 0.0677], ["C", 0.1667, 1.0, 0.0677], ["C", 0.3333, 0.3333, 0.0677], ["C", 0.5, 0.6667, 0.0677], ["C", 0.5, 0.1667, 0.0677], ["C", 0.6667, 0.5, 0.0677], ["C", 0.8333, 0.8333, 0.0677], ["C", 0.6667, 1.0, 0.0677], ["C", 0.8333, 0.3333, 0.0677], ["C", 0.0, 0.6667, 0.0677], ["C", 0.0, 0.1667, 0.0677], ["Si", 0.1667, 0.5, 0.1084], ["Si", 0.3333, 0.8333, 0.1084], ["Si", 0.1667, 1.0, 0.1084], ["Si", 0.3333, 0.3333, 0.1084], ["Si", 0.5, 0.6667, 0.1084], ["Si", 0.5, 0.1667, 0.1084], ["Si", 0.6667, 0.5, 0.1084], ["Si", 0.8333, 0.8333, 0.1084], ["Si", 0.6667, 1.0, 0.1084], ["Si", 0.8333, 0.3333, 0.1084], ["Si", 0.0, 0.6667, 0.1084], ["Si", 0.0, 0.1667, 0.1084], ["C", 0.1667, 0.6667, 0.122], ["C", 0.3333, 0.0, 0.122], ["C", 0.1667, 0.1667, 0.122], ["C", 0.3333, 0.5, 0.122], ["C", 0.5, 0.8333, 0.122], ["C", 0.5, 0.3333, 0.122], ["C", 0.6667, 0.6667, 0.122], ["C", 0.8333, 0.0, 0.122], ["C", 0.6667, 0.1667, 0.122], ["C", 0.8333, 0.5, 0.122], ["C", 0.0, 0.8333, 0.122], ["C", 0.0, 0.3333, 0.122], ["Si", 0.1667, 0.6667, 0.1627], ["Si", 0.3333, 0.0, 0.1627], ["Si", 0.1667, 0.1667, 0.1627], ["Si", 0.3333, 0.5, 0.1627], ["Si", 0.5, 0.8333, 0.1627], ["Si", 0.5, 0.3333, 0.1627], ["Si", 0.6667, 0.6667, 0.1627], ["Si", 0.8333, 0.0, 0.1627], ["Si", 0.6667, 0.1667, 0.1627], ["Si", 0.8333, 0.5, 0.1627], ["Si", 0.0, 0.8333, 0.1627], ["Si", 0.0, 0.3333, 0.1627], ["C", 1.0, 0.5, 0.1761], ["C", 0.1667, 0.8333, 0.1761], ["C", 0.0, 0.0, 0.1761], ["C", 0.1667, 0.3333, 0.1761], ["C", 0.3333, 0.6667, 0.1761], ["C", 0.3333, 0.1667, 0.1761], ["C", 0.5, 0.5, 0.1761], ["C", 0.6667, 0.8333, 0.1761], ["C", 0.5, 1.0, 0.1761], ["C", 0.6667, 0.3333, 0.1761], ["C", 0.8333, 0.6667, 0.1761], ["C", 0.8333, 0.1667, 0.1761], ["Si", 1.0, 0.5, 0.2169], ["Si", 0.1667, 0.8333, 0.2169], ["Si", 0.0, 0.0, 0.2169], ["Si", 0.1667, 0.3333, 0.2169], ["Si", 0.3333, 0.6667, 0.2169], ["Si", 0.3333, 0.1667, 0.2169], ["Si", 0.5, 0.5, 0.2169], ["Si", 0.6667, 0.8333, 0.2169], ["Si", 0.5, 1.0, 0.2169], ["Si", 0.6667, 0.3333, 0.2169], ["Si", 0.8333, 0.6667, 0.2169], ["Si", 0.8333, 0.1667, 0.2169], ["C", 0.1667, 0.6667, 0.2304], ["C", 0.3333, 0.0, 0.2304], ["C", 0.1667, 0.1667, 0.2304], ["C", 0.3333, 0.5, 0.2304], ["C", 0.5, 0.8333, 0.2304], ["C", 0.5, 0.3333, 0.2304], ["C", 0.6667, 0.6667, 0.2304], ["C", 0.8333, 0.0, 0.2304], ["C", 0.6667, 0.1667, 0.2304], ["C", 0.8333, 0.5, 0.2304], ["C", 0.0, 0.8333, 0.2304], ["C", 0.0, 0.3333, 0.2304], ["H", 0.1667, 0.6667, 0.2535], ["H", 0.3333, 0.0, 0.2535], ["H", 0.1667, 0.1667, 0.2535], ["H", 0.3333, 0.5, 0.2535], ["H", 0.5, 0.8333, 0.2535], ["H", 0.5, 0.3333, 0.2535], ["H", 0.6667, 0.6667, 0.2535], ["H", 0.8333, 0.0, 0.2535], ["H", 0.6667, 0.1667, 0.2535], ["H", 0.8333, 0.5, 0.2535], ["H", 0.0, 0.8333, 0.2535], ["H", 0.0, 0.3333, 0.2535], ["Nd", 0.3368, 0.0056, 0.6571], ["O", 0.9305, 0.8621, 0.7378], ["O", 0.3198, 0.832, 0.906], ["O", 0.3244, 0.8218, 0.801], ["Nd", 0.9433, 0.799, 0.934], ["Nd", 0.1423, 0.0891, 0.7353], ["O", 0.1493, 0.3381, 0.6252], ["O", 0.8447, 0.9483, 0.8268], ["Nd", 0.0042, 0.1703, 0.9337], ["Nd", 0.7589, 0.181, 0.6572], ["O", 0.6397, 0.3195, 0.9663], ["Nd", 0.455, 0.5447, 0.7203], ["Nd", 0.2902, 0.3182, 0.6576], ["O", 0.4464, 0.459, 0.846], ["O", 0.6803, 0.8357, 0.6263], ["O", 0.4957, 0.9965, 0.9617], ["O", 0.9231, 0.6434, 0.6828], ["O", 0.7788, 0.9932, 0.6785], ["Nd", 0.3087, 0.0252, 0.7981], ["O", 0.5186, 0.9964, 0.6277], ["Nd", 0.5202, 0.2935, 0.8578], ["Nd", 0.5114, 0.235, 0.7236], ["O", 0.82, 0.6437, 0.9659], ["O", 0.942, 0.5779, 0.9081], ["Nd", 0.3412, 0.0445, 0.9315], ["Nd", 0.9236, 0.5917, 0.8607], ["O", 0.7925, 0.1366, 0.9058], ["Nd", 0.7866, 0.3376, 0.9343], ["O", 0.6688, 0.317, 0.626], ["O", 0.9515, 0.1456, 0.7446], ["O", 0.3193, 0.5317, 0.681], ["O", 0.8309, 0.6788, 0.6255], ["Nd", 0.5387, 0.8387, 0.9319], ["O", 0.1744, 0.3393, 0.9644], ["O", 0.7549, 0.3257, 0.8477], ["La", 0.0107, 0.1877, 0.8], ["O", 0.2223, 0.4209, 0.8059], ["Nd", 0.1149, 0.5789, 0.661], ["Nd", 0.0562, 0.9913, 0.8626], ["Nd", 0.6959, 0.495, 0.6567], ["O", 0.1959, 0.0883, 0.6859], ["O", 0.852, 0.7994, 0.885], ["Nd", 0.5032, 0.7648, 0.6604], ["O", 0.1102, 0.0424, 0.7879], ["O", 0.3474, 0.3247, 0.7472], ["O", 0.1547, 0.4021, 0.9086], ["Nd", 0.9072, 0.8636, 0.6597], ["O", 0.5, 0.2654, 0.8012], ["O", 0.5096, 0.3944, 0.6914], ["O", 0.3377, 0.1756, 0.6257], ["O", 0.0389, 0.2043, 0.8531], ["Nd", 0.2259, 0.4348, 0.8619], ["Nd", 0.1409, 0.5868, 0.7953], ["O", 0.9954, 0.9962, 0.9645], ["O", 0.6347, 0.5957, 0.7614], ["Nd", 0.7811, 0.1195, 0.8596], ["O", 0.4939, 0.2726, 0.9058], ["O", 0.172, 0.5612, 0.7452], ["O", 0.3479, 0.6754, 0.9628], ["O", 0.0068, 0.0192, 0.625], ["O", 0.3267, 0.0242, 0.7461], ["Nd", 0.3344, 0.8406, 0.8567], ["Nd", 0.8266, 0.6247, 0.7282], ["O", 0.5029, 0.4947, 0.628], ["O", 0.9245, 0.3419, 0.7889], ["O", 0.9852, 0.4866, 0.9642], ["La", 0.8911, 0.7941, 0.7967], ["O", 0.1456, 0.5937, 0.8493], ["O", 0.3358, 0.0593, 0.8497], ["O", 0.9351, 0.3582, 0.6851], ["Nd", 0.1611, 0.607, 0.931], ["Nd", 0.3843, 0.4021, 0.9325], ["O", 0.5708, 0.8933, 0.8601], ["O", 0.4814, 0.6272, 0.9004], ["O", 0.7382, 0.3662, 0.7425], ["O", 0.6859, 0.7004, 0.6942], ["O", 0.3301, 0.1903, 0.9643], ["Nd", 0.7549, 0.9199, 0.7236], ["O", 0.3087, 0.803, 0.6821], ["O", 0.5675, 0.1398, 0.685], ["O", 0.6848, 0.8401, 0.9642], ["Nd", 0.7529, 0.4052, 0.7945], ["O", 0.128, 0.0425, 0.9088], ["O", 0.7397, 0.5829, 0.8275], ["Nd", 0.9544, 0.3566, 0.734], ["O", 0.8389, 0.1822, 0.9642], ["O", 0.5133, 0.5216, 0.9666], ["La", 0.31, 0.8013, 0.7307], ["O", 0.9465, 0.6229, 0.7757], ["O", 0.5119, 0.7911, 0.7277], ["Nd", 0.445, 0.444, 0.7929], ["O", 0.9681, 0.471, 0.6245], ["O", 0.1571, 0.8303, 0.9607], ["O", 0.3255, 0.6667, 0.6265], ["O", 0.0585, 0.8092, 0.8341], ["Nd", 0.635, 0.7107, 0.8619], ["O", 0.1604, 0.8258, 0.6278]]}, "definitions": "The barrier for holes is the channel's valence edge less the insulator's, and that for electrons is the insulator's conduction edge less the channel's. By our own rule, the glass's valence edge passes over one filled level for every 20 anions, which in oxides usually puts it 0.2 to 0.7 eV under the highest, and with nitrogen can put it further. Its conduction edge passes over up to as many empty levels that are spread over fewer than ten atoms.", "notes_on_the_results": {"caveats": ["Half or more of this design's stacks partly crystallised, so its mean barriers aren't those of a wholly amorphous insulator."]}, "run_times": ["r²SCAN and HSE06 on the channel's crystal in our DFT code (8 atoms): 8 s on 16 vCPUs (Intel Xeon).", "melt, quench and vibrations of the glass with PET-MAD, 6 runs (95 atoms): 1,257 to 1,837 s each on 4 vCPUs (AMD EPYC).", "r²SCAN relaxation of the glass in our DFT code, 6 runs (95 atoms): 198 to 1,116 s each on 16 vCPUs (Intel Xeon).", "levels of the glass in our DFT code, once with HSE06 and twice with dielectric-dependent PBE0, 6 runs (95 atoms): 333 to 996 s each on 16 vCPUs (AMD EPYC, Intel Xeon).", "melt and quench of the insulator on the channel with PET-MAD, 10 runs (265 atoms): 1,030 to 1,501 s each on 16 vCPUs (AMD EPYC).", "r²SCAN relaxation of the stack in our DFT code, 10 runs (361 atoms): 321 to 881 s each on 16 vCPUs (Intel Xeon)."]}